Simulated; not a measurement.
{"title": "Co-reactant's ligand exchange, on amorphous HfO₂ with 6.7 OH per nm²: first ZrCl₄ binds at O–H and loses Cl as HCl; and in this step H₂O replaces the grafted group's Cl with OH, releasing HCl", "sort": "co-reactant's ligand exchange", "process": "Steps of this sort occur in a co-reactant's half-cycle of atomic layer deposition. These molecules and this surface are one of many combinations that were calculated for comparison, and need not be a working process.", "equation": "O–ZrCl₃* + H₂O → O–ZrCl₂(OH)* + HCl", "notation": "A star marks what is bound to the surface. The atoms before a grafted atom count the surface's hydrogens that its ligands have taken, and it may be bonded to more.", "surface": "amorphous HfO₂ with 6.7 OH per nm², carrying the product of O–H* + ZrCl₄ → O–ZrCl₃* + HCl. Its Zr atom is bonded to one O and one OH of the face's own", "molecules": ["ZrCl₄, zirconium tetrachloride", "H₂O, water", "HCl, hydrogen chloride"], "series": [{"series": "on several surfaces: first ZrCl₄ binds at X–H and loses Cl as HCl; and in this step H₂O replaces the grafted group's Cl with OH, releasing HCl", "what_changes": "the surface", "here": "amorphous HfO₂ with 6.7 OH per nm²"}, {"series": "on amorphous HfO₂ with 6.7 OH per nm²: first MCl₄ binds at O–H and loses Cl as HCl; and in this step H₂O replaces the grafted group's Cl with OH, releasing HCl", "what_changes": "the central atom M", "here": "Zr"}, {"series": "on amorphous HfO₂ with 6.7 OH per nm²: first ZrL₄ binds at O–H and loses L as HL; and in this step H₂O replaces the grafted group's L with OH, releasing HL", "what_changes": "the ligand L", "here": "Cl"}], "method": {"slab": "The slab was cut from a glass that the learned potential PET-MAD-S 1.6 quenched from the melt, and that r²SCAN+rVV10 relaxed to zero stress. Its lower part is held, and carries three split water molecules. That potential placed the water, and annealed the slab, and r²SCAN+rVV10 then chose among several forms. This is one patch of 1.2 nm² of one glass, whose sites differ from each other and from other patches'. For this record DFT relaxed all but the 49 held atoms of the slab's 108 (Hf₂₈ZrH₁₃O₆₃Cl₃), in a periodic cell of 11.05 by 10.82 Å at 92° (1.19 nm²) that is 30 Å high. Any DFT that went into making the slab beforehand, as for its lattice constants, was done in our DFT code, another plane-wave PAW code.", "dft": "Plane-wave PAW DFT in VASP 6.6.1, with a cutoff of 500 eV, the Γ point alone, Gaussian smearing of 0.01 eV and a dipole correction. Each gas is one molecule in a box, at the same cutoff. The PAW datasets are VASP's Cl_h, H_GW, Hf_sv_GW, O_GW_new and Zr_sv_GW, whose projectors are applied in real space on slabs. Structures were converged on r²SCAN+rVV10's own forces, to 0.03 eV/Å unless a doubt says otherwise, by our optimiser, in which a learned potential only chooses the next point. Each energy is then a single point from a fresh start, with its total moment held at a whole number. Where a closed shell on a slab had orbitals that polarise easily, or a narrow gap, a start with opposed moments was tried too, and a triplet if that won, if the gap was narrow or, in r²SCAN+rVV10, if one atom had filled and empty levels close together. A molecule with a small gap was tried at other total moments. Other methods began from r²SCAN+rVV10's moments, and on a slab kept an open shell's total. The lowest state is given, and that search can miss a lower one. The values in HSE06-D3(BJ), rev-vdW-DF2 and RPBE are such single points on r²SCAN+rVV10's structures, and not those methods' own minima or saddles. RPBE has no dispersion term, so can put a state that dispersion binds, as it does a large adsorbed molecule, far too high. Short launches in RPBE start each run, seed its spins, and print the charges of r²SCAN+rVV10's orbitals, which they then hold still. Their energies and forces, of which VASP can warn, aren't used.", "search": "Paths were searched with the potential PET-MAD (PET-MAD-S 1.6, learned from r²SCAN without spin), with D3(BJ) added. From 10 choices of reacting atoms it relaxed 219 poses with the bonds half made, tried to climb from 32 of them to saddles, and drove the bonds from 20 other starts, and found 15 paths, repeats included. The choices were of these sorts: at the grafted Zr, with the molecule's hydrogen going straight to the Cl; at the grafted Zr, with the molecule's proton passed on by an OH bonded to one Hf and one Zr; at the grafted Zr, with the molecule's proton passed on by an OH bonded to two Hf. A second learned potential made 186 further searches for saddles and relaxed 200 poses of the adsorbed gas. 8 of the lowest paths were then tried in DFT. The record gives one that runs downhill from the gas if there is one, and otherwise the lowest, preferring those without side reactions. Each saddle has a negative curvature in DFT, and was followed down on both sides. A lower path, or another reaction altogether, may exist. Any barrier between the gas and the path's start wasn't searched for in DFT.", "zero_point_terms": "They are harmonic, from the vibrations of 10 atoms at and around the reacting bonds, with all the others held. Each is for r²SCAN+rVV10's own states, and needn't suit a method whose value is between others. DFT's are from central differences of 0.03 Å, which soften the turning of an X–H, so that a free H₂'s or HF's reads up to about 200i cm⁻¹. "}, "known_errors": ["This sort of step missed our check against measurements. Against 4 measured apparent activation energies, of silanes with silica's OH and of water with Al–CH₃, with zero-point terms added, r²SCAN+rVV10 was off by 0.27 eV on average (31% of their mean size), and too low in 2. On the same structures the error was 0.26 eV (30%) in HSE06-D3(BJ), 0.28 eV (33%) in rev-vdW-DF2, 0.48 eV (56%) in RPBE. Of 5 differences over 0.3 eV between those cases, r²SCAN+rVV10 had the right sign in 3, and was off by 0.45 eV (55%) on average. One reference was measured in supercritical CO₂, and one is our slope through two measured rates. No barrier of a metal precursor, or on a nitride, was checked. As a rough test of energies, one molecule's ligand exchanges in r²SCAN+rVV10 released this share of a whole cycle's measured heat, which includes the film's condensation: 72% for Al₂O₃. These checks, and any counts of repeated searches, are from calculations in our DFT code, another code. On our DFT code's structures for 81 cases, VASP's barriers and energies differed from that code's by a mean 0.016 eV in r²SCAN+rVV10 (1.4% of their mean size), by 0.009 eV or less in HSE06-D3(BJ) and RPBE (under 1%), and by 0.031 eV in rev-vdW-DF2 (3%). In the 38 quickest of 64 cases that were repeated whole, r²SCAN+rVV10's values differed by a median 0.013 eV (1%). But three of those searches ended with another path or site, and had values up to fourfold, or 1.5 eV, apart.", "In 97 random steps of this kind, searched with one potential, a second search with twice the tries found a path more than 0.1 eV lower, or one with no barrier, in 16, where barriers averaged 0.9 eV. Three slower ones hadn't ended, and neither search can find a mechanism that wasn't among its routes.", "In our DFT code, a finer k-mesh moved barriers and reaction energies by under 0.01 eV on average (under 1%), and by 0.17 eV at most.", "Energies are electronic ones, extrapolated to no smearing, with no zero-point, thermal or entropy terms and no spin–orbit coupling. They hold for this slab and coverage, and the slab's size wasn't varied for this case."], "doubts": ["Some of these results are doubtful; see the notes after them."], "reacting_bonds": {"site_and_mechanism": "at the grafted Zr, with the molecule's hydrogen going straight to the Cl", "bonds_to_form": ["H110–Cl106", "Zr105–O109"], "bonds_to_break": ["O109–H110"], "bonds_free_to_break_or_stay": ["Zr105–Cl106"]}, "outcome": "One saddle was found on the path. The path's largest rise is from the adsorbed complex to the products apart.", "values": [{"quantity": "barrier", "definition": "The energy of the saddle less that of the adsorbed complex. The path itself starts 0.40 eV above the latter, and no barrier between those two was calculated.", "eV": {"r²SCAN+rVV10": 1.19, "HSE06-D3(BJ)": 1.13, "rev-vdW-DF2": 1.1, "RPBE": 0.9}, "agreement": "The slab's 3 methods with dispersion span 0.09 eV, or 8% of r²SCAN+rVV10's value.", "zero_point_term_to_add_eV": {"r²SCAN+rVV10": -0.2}}, {"quantity": "saddle's energy from the gas", "definition": "The energy of the saddle less that of the reactants apart. It's negative where the saddle lies below the gas's level.", "eV": {"r²SCAN+rVV10": 0.1, "HSE06-D3(BJ)": 0.16, "rev-vdW-DF2": 0.12, "RPBE": 0.51}, "agreement": "The slab's 3 methods with dispersion agree on the sign, and span 0.06 eV. RPBE, without dispersion, has the same sign as r²SCAN+rVV10.", "zero_point_term_to_add_eV": {"r²SCAN+rVV10": -0.08}}, {"quantity": "reverse barrier", "definition": "The energy of the saddle less that of the path's end.", "eV": {"r²SCAN+rVV10": 0.14, "HSE06-D3(BJ)": 0.15, "rev-vdW-DF2": 0.15, "RPBE": 0.13}, "agreement": "The slab's 3 methods with dispersion span 0.01 eV, or 7% of r²SCAN+rVV10's value.", "zero_point_term_to_add_eV": {"r²SCAN+rVV10": -0.02}}, {"quantity": "largest rise", "definition": "Each method's own largest rise from one state to a later one, between the reactants and the products, among the states that it calculated. In r²SCAN+rVV10 it's from the adsorbed complex to the products apart.", "eV": {"r²SCAN+rVV10": 1.5, "HSE06-D3(BJ)": 1.42, "rev-vdW-DF2": 1.34, "RPBE": 0.9}, "agreement": "The slab's 3 methods with dispersion span 0.16 eV, or 11% of r²SCAN+rVV10's value.", "zero_point_term_to_add_eV": {"r²SCAN+rVV10": -0.21}}, {"quantity": "adsorption energy", "definition": "The energy of the adsorbed complex less that of the reactants apart. It's negative where the gas binds. The value includes a change of the surface's own, in which Hf71–Cl107 parted. Only places near the reacting sites were searched.", "eV": {"r²SCAN+rVV10": -1.09, "HSE06-D3(BJ)": -0.97, "rev-vdW-DF2": -0.98, "RPBE": -0.39}, "agreement": "The slab's 3 methods with dispersion agree on the sign, and span 0.12 eV, or 11% of r²SCAN+rVV10's value. RPBE, without dispersion, has the same sign as r²SCAN+rVV10.", "zero_point_term_to_add_eV": {"r²SCAN+rVV10": 0.12}}, {"quantity": "reaction energy", "definition": "The energy of the products apart less that of the reactants apart. It's negative where the step releases energy. The surface after was relaxed from this path's end, and may not be in its lowest form.", "eV": {"r²SCAN+rVV10": 0.41, "HSE06-D3(BJ)": 0.46, "rev-vdW-DF2": 0.36, "RPBE": 0.37}, "agreement": "The slab's 3 methods with dispersion agree on the sign, and span 0.10 eV, or 24% of r²SCAN+rVV10's value. RPBE, without dispersion, has the same sign as r²SCAN+rVV10.", "zero_point_term_to_add_eV": {"r²SCAN+rVV10": -0.1}}, {"quantity": "reaction energy to the lowest product found", "definition": "The same equation's energy, to the lowest product of a separate search over sites and conformers, which a learned potential proposed and DFT relaxed. No path to that product was calculated. This case's series take this value. Its route or site, before it relaxed: at the grafted Zr, with the molecule's proton passed on by an OH bonded to one Hf and one Zr. In it Hf71 is bonded to O80, O56, O70, O100, O67, O61 and O109; O100 is bonded to H110, Zr105 and Hf71; Zr105 is bonded to O103, O100, O109, Cl106 and Cl108; O109 is bonded to H111, Zr105 and Hf71; H110 is bonded to O100.", "eV": {"r²SCAN+rVV10": 0.0, "HSE06-D3(BJ)": 0.12, "rev-vdW-DF2": -0.01, "RPBE": 0.09}, "agreement": "The slab's 3 methods with dispersion lie on both sides of zero, and span 0.13 eV."}, {"quantity": "reaction energy before anything leaves", "definition": "The energy of the path's end less that of the reactants apart.", "eV": {"r²SCAN+rVV10": -0.04, "HSE06-D3(BJ)": 0.02, "rev-vdW-DF2": -0.03, "RPBE": 0.38}, "agreement": "The slab's 3 methods with dispersion lie on both sides of zero, and span 0.06 eV. RPBE, without dispersion, has the opposite sign to r²SCAN+rVV10.", "zero_point_term_to_add_eV": {"r²SCAN+rVV10": -0.06}}, {"quantity": "desorption energy of what leaves", "definition": "The energy of the products apart less that of the path's end. It includes the surface's relaxation afterwards, and no barrier to it was searched for.", "eV": {"r²SCAN+rVV10": 0.45, "HSE06-D3(BJ)": 0.44, "rev-vdW-DF2": 0.4, "RPBE": -0.01}, "agreement": "The slab's 3 methods with dispersion agree on the sign, and span 0.05 eV, or 11% of r²SCAN+rVV10's value.", "zero_point_term_to_add_eV": {"r²SCAN+rVV10": -0.03}}], "rate_constants": {"about": "log₁₀ of rates in s⁻¹ over one saddle at one site, by harmonic transition-state theory. Each takes its method's energies, and r²SCAN+rVV10's quantum vibrations of the atoms that the zero-point terms cover, with those under 50 cm⁻¹ raised to that. The spread is that of the methods with dispersion. It isn't the whole error, since tunnelling, other paths, anharmonic motion and the other atoms' entropy are left out. None is given where a barrier is too low for the theory, or from a molecule that the method binds by under 3kT. They haven't been checked against measurements, and aren't rates of growth or etching.", "tables": [{"of": "From the gas over the saddle. It's for a free site and an ideal gas at 1 Torr, and holds while adsorbed molecules mostly desorb again. None is given where they would mostly fill the site. The products lie above this saddle, so the whole step can be far slower.", "rates": [{"celsius": 200, "log10_per_second": {"r²SCAN+rVV10": 3.7, "HSE06-D3(BJ)": 3.0, "rev-vdW-DF2": 3.5, "RPBE": -0.7}, "spread_in_decades": 0.7}, {"celsius": 300, "log10_per_second": {"r²SCAN+rVV10": 3.9, "HSE06-D3(BJ)": 3.3, "rev-vdW-DF2": 3.7, "RPBE": 0.3}, "spread_in_decades": 0.6}, {"celsius": 400, "log10_per_second": {"r²SCAN+rVV10": 4.0, "HSE06-D3(BJ)": 3.5, "rev-vdW-DF2": 3.9, "RPBE": 0.9}, "spread_in_decades": 0.5}]}, {"of": "From the adsorbed complex over the saddle. The molecule can desorb instead, so this doesn't rank gases by how readily they react. The products lie above this saddle, so the whole step can be far slower.", "rates": [{"celsius": 100, "log10_per_second": {"r²SCAN+rVV10": 1.0, "HSE06-D3(BJ)": 1.8, "rev-vdW-DF2": 2.1, "RPBE": 4.8}, "spread_in_decades": 1.1}, {"celsius": 200, "log10_per_second": {"r²SCAN+rVV10": 4.1, "HSE06-D3(BJ)": 4.7, "rev-vdW-DF2": 5.0, "RPBE": 7.1}, "spread_in_decades": 0.9}, {"celsius": 300, "log10_per_second": {"r²SCAN+rVV10": 6.1, "HSE06-D3(BJ)": 6.6, "rev-vdW-DF2": 6.9, "RPBE": 8.6}, "spread_in_decades": 0.8}, {"celsius": 400, "log10_per_second": {"r²SCAN+rVV10": 7.6, "HSE06-D3(BJ)": 8.0, "rev-vdW-DF2": 8.2, "RPBE": 9.7}, "spread_in_decades": 0.6}]}, {"of": "Backwards from the path's end over the saddle. The molecule can desorb instead, so this doesn't rank gases by how readily they react.", "rates": [{"celsius": 100, "log10_per_second": {"r²SCAN+rVV10": 11.3, "HSE06-D3(BJ)": 11.2, "rev-vdW-DF2": 11.2, "RPBE": null}, "spread_in_decades": 0.1}, {"celsius": 200, "log10_per_second": {"r²SCAN+rVV10": 11.7, "HSE06-D3(BJ)": 11.7, "rev-vdW-DF2": 11.6, "RPBE": null}, "spread_in_decades": 0.1}, {"celsius": 300, "log10_per_second": {"r²SCAN+rVV10": 12.0, "HSE06-D3(BJ)": 12.0, "rev-vdW-DF2": 11.9, "RPBE": null}, "spread_in_decades": 0.1}, {"celsius": 400, "log10_per_second": {"r²SCAN+rVV10": 12.2, "HSE06-D3(BJ)": 12.2, "rev-vdW-DF2": 12.2, "RPBE": null}, "spread_in_decades": 0.0}]}]}, "notes": ["HSE06-D3(BJ)'s exact exchange is on VASP's coarser grid (PRECFOCK = Fast). "], "states": {"about": "All of these are r²SCAN+rVV10's, unless a key names another method. An atom's number is its place in the cell, and a bonded neighbour is any atom within about 1.3 times the sum of the covalent radii, which at a saddle can be a mere contact. Energies count from the surface before the step, with any arriving gas far away. An imaginary wavenumber is from DFT's curvature along a direction that the optimiser's model gave, so its size is roughly a lower limit. Stiff vibrations are the harmonic ones above 1300 cm⁻¹, of the atoms around the reacting bonds alone. A slab's gap and edges are those of the whole thin slab at its k-points, surface states and underside included, so they aren't the material's own. Where a molecule has no bound empty level, its LUMO is a state of its box. The dipole is the whole cell's, and is positive where its positive end is on top. Bader's charges are from VASP's smooth valence density, in basins that critic2 found, and in tests lay up to 0.23 e from those of our DFT code (about 6% of Si's, and 10% of H's). ", "in_order": [{"state": "the surface before the step", "is": "a minimum", "lengths_Å": {"Zr105–Cl106": 2.37}, "stiff_vibrations_per_cm": [3730], "bonded_neighbours_Å": {"Zr105": "O103 1.86, O100 2.16, Cl106 2.37, Cl108 2.49, Cl107 2.50", "Cl106": "Zr105 2.37"}, "bader_charges_e": {"Zr105": 2.47, "Cl106": -0.65}, "gap_eV": {"r²SCAN+rVV10": 3.96, "HSE06-D3(BJ)": 5.03}, "band_edges_from_the_vacuum_eV": {"r²SCAN+rVV10": {"highest_filled": -6.94, "lowest_empty": -2.98}, "HSE06-D3(BJ)": {"highest_filled": -7.66, "lowest_empty": -2.63}}, "dipole_e_Å": -0.37}, {"state": "the arriving gas", "is": "a molecule of H₂O", "lengths_Å": {"O109–H110": 0.96}, "stiff_vibrations_per_cm": [1629, 3778, 3882], "bonded_neighbours_Å": {"O109": "H110 0.96, H111 0.96", "H110": "O109 0.96"}, "bader_charges_e": {"O109": -1.25, "H110": 0.62}, "homo_lumo_gap_eV": {"r²SCAN+rVV10": 7.19, "HSE06-D3(BJ)": 7.95}}, {"state": "the adsorbed complex", "is": "a minimum off the path, the lowest that was found with the gas whole, which may lie at another site", "energy_eV": -1.09, "lengths_Å": {"O109–H110": 0.98, "O109–Hf71": 2.3, "H110–Cl108": 2.12}, "stiff_vibrations_per_cm": [1631, 3358, 3393, 3720], "bonded_neighbours_Å": {"Hf71": "O56 2.03, O80 2.09, O70 2.12, O100 2.16, O61 2.18, O67 2.23, O109 2.30", "Cl108": "Zr105 2.59", "O109": "H110 0.98, H111 0.98, Hf71 2.30", "H110": "O109 0.98"}, "bader_charges_e": {"Hf71": 2.69, "Cl108": -0.72, "O109": -1.36, "H110": 0.67, "sum over the atoms from the gas": -0.01}, "gap_eV": {"r²SCAN+rVV10": 4.15, "HSE06-D3(BJ)": 5.22}, "dipole_e_Å": -0.52, "other_bonds_since_the_reactants": "Hf71–O109 formed, and Hf71–Cl107 parted"}, {"state": "the path's start", "is": "a minimum", "energy_eV": -0.68, "lengths_Å": {"H110–Cl106": 2.37, "Zr105–O109": 2.3, "O109–H110": 0.98, "Zr105–Cl106": 2.63}}, {"state": "the saddle", "is": "a saddle", "energy_eV": 0.1, "lengths_Å": {"H110–Cl106": 1.28, "Zr105–O109": 1.94, "O109–H110": 2.74, "Zr105–Cl106": 3.19}, "angles_deg": {"O109–H110–Cl106": 106, "Zr105–Cl106–H110": 79, "H110–O109–Zr105": 85, "Cl106–Zr105–O109": 77}, "stiff_vibrations_per_cm": [2916, 3731, 3933], "bonded_neighbours_Å": {"Zr105": "O103 1.88, O109 1.94, O100 2.20, Cl108 2.50, Cl107 2.51, Cl106 3.19", "Cl106": "H110 1.28, Zr105 3.19", "O109": "H111 0.95, Zr105 1.94", "H110": "Cl106 1.28"}, "bader_charges_e": {"Zr105": 2.55, "Cl106": -0.32, "O109": -1.33, "H110": 0.33}, "gap_eV": {"r²SCAN+rVV10": 4.26, "HSE06-D3(BJ)": 5.31}, "dipole_e_Å": 0.36}, {"state": "the path's end", "is": "a minimum", "energy_eV": -0.04, "lengths_Å": {"H110–Cl106": 1.31, "Zr105–O109": 1.93, "O109–H110": 3.48, "Zr105–Cl106": 3.42}, "stiff_vibrations_per_cm": [2585, 3745, 3900], "bonded_neighbours_Å": {"Zr105": "O103 1.88, O109 1.93, O100 2.17, Cl108 2.48, Cl107 2.55", "Cl106": "H110 1.31", "O109": "H111 0.96, Zr105 1.93", "H110": "Cl106 1.31"}, "bader_charges_e": {"Zr105": 2.54, "Cl106": -0.39, "O109": -1.27, "H110": 0.36}, "gap_eV": {"r²SCAN+rVV10": 4.27, "HSE06-D3(BJ)": 5.35}, "dipole_e_Å": 0.09}, {"state": "the surface after the step", "is": "a minimum", "lengths_Å": {"Zr105–O109": 1.93}, "stiff_vibrations_per_cm": [3737, 3917], "bonded_neighbours_Å": {"Zr105": "O103 1.88, O109 1.93, O100 2.17, Cl107 2.50, Cl108 2.51", "O109": "H111 0.96, Zr105 1.93"}, "bader_charges_e": {"Zr105": 2.54, "O109": -1.3}, "gap_eV": {"r²SCAN+rVV10": 4.27, "HSE06-D3(BJ)": 5.35}, "band_edges_from_the_vacuum_eV": {"r²SCAN+rVV10": {"highest_filled": -6.11, "lowest_empty": -1.83}, "HSE06-D3(BJ)": {"highest_filled": -6.83, "lowest_empty": -1.49}}, "dipole_e_Å": 0.18}, {"state": "the leaving gas", "is": "a molecule of HCl", "lengths_Å": {"H110–Cl106": 1.28}, "stiff_vibrations_per_cm": [2977], "bonded_neighbours_Å": {"Cl106": "H110 1.28", "H110": "Cl106 1.28"}, "bader_charges_e": {"Cl106": -0.3, "H110": 0.3}, "homo_lumo_gap_eV": {"r²SCAN+rVV10": 7.79, "HSE06-D3(BJ)": 8.3}}]}, "structures": {"about": "Positions in Å of the reacting groups and the atoms that hold them, with the vacuum along +z. The slab is periodic in its plane, so two bonded atoms may be printed a cell apart. The minima and saddles are r²SCAN+rVV10's.", "the path's start": "O100 6.07 7.79 16.66; O103 4.98 5.55 18.46; Zr105 5.91 7.19 18.65; Cl106 7.37 9.28 19.28; Cl107 8.07 5.95 18.03; Cl108 3.95 8.51 19.30; O109 6.67 6.79 20.78; H110 7.22 7.58 20.92; H111 7.25 6.02 20.85", "the saddle": "O100 6.37 7.72 16.89; O103 4.95 5.45 18.52; Zr105 6.16 6.83 18.89; Cl106 8.38 9.10 19.14; Cl107 8.18 5.67 17.96; Cl108 4.55 8.73 19.09; O109 6.69 6.73 20.75; H110 8.84 8.23 19.97; H111 6.71 6.73 21.70", "the path's end": "O100 6.46 7.67 16.92; O103 4.93 5.44 18.53; Zr105 6.17 6.82 18.90; Cl106 8.94 8.81 18.76; Cl107 8.20 5.57 17.96; Cl108 4.73 8.82 19.11; O109 6.74 6.63 20.74; H110 9.07 7.59 18.34; H111 7.32 6.83 21.47"}, "notes_on_the_results": {"doubts": ["The path's start lies 0.40 eV above the adsorbed complex. No path up to it was converged, so a higher saddle may lie there. Or a much easier way may start from that complex.", "At the saddle none of the step's own bonds is clearly forming or breaking: each is either well beyond a bond's length or little changed by the unstable mode, in which H110 moves most. So it's either a very loose saddle or that of another motion on the way, such as a group's turning. Values that rest on it are this path's, and a better path may lie lower.", "In the adsorbed complex, from which the barrier counts, the gas is bonded to Hf71 and not to the reacting site. It binds there by 1.09 eV in r²SCAN+rVV10, so much of that value may be its release, and not the reaction's own barrier."]}, "run_times": ["search for the lowest product with the learned potential PET-MAD and D3(BJ), 2 runs (110 to 111 atoms): 405 to 471 s each on 16 vCPUs (Intel Xeon).", "first guesses at the step's saddles with the learned potential PET-MAD and D3(BJ), 2 runs (110 to 111 atoms): 381 to 541 s each on 16 vCPUs (AMD EPYC, Intel Xeon).", "relaxations with a learned potential, and not DFT, 3 runs (108 to 111 atoms): 20 to 62 s each on one shared H100.", "checks of the proposed structures with the learned potential PET-MAD and D3(BJ), 3 runs (110 to 111 atoms): 40 to 802 s each on 8 vCPUs (AMD EPYC, Intel Xeon).", "r²SCAN+rVV10 relaxation in VASP, with the learned potential PET-MAD choosing the steps, 14 runs (105 to 111 atoms): 340 to 2,633 s each on 32 vCPUs (AMD EPYC, Intel Xeon).", "r²SCAN+rVV10 single point in VASP, after a rough start in RPBE, 17 runs (105 to 111 atoms): 240 to 3,032 s each on 32 vCPUs (AMD EPYC, Intel Xeon).", "r²SCAN+rVV10 relaxation of a molecule in VASP, with the learned potential PET-MAD choosing the steps, 3 runs (2 to 5 atoms): 78 to 318 s each on 8 vCPUs (Intel Xeon).", "r²SCAN+rVV10 single point of a molecule in VASP, after a rough start in RPBE, 3 runs (2 to 5 atoms): 74 to 165 s each on 8 vCPUs (AMD EPYC, Intel Xeon).", "relaxations with the learned potential PET-MAD and D3(BJ), 2 runs (108 to 109 atoms): 111 to 128 s each on 16 vCPUs (Intel Xeon).", "search for the step's paths with the learned potential PET-MAD and D3(BJ) (111 atoms): 7,193 s on 16 vCPUs (AMD EPYC).", "searches for saddles and their ends with a learned potential, and not DFT, 3 runs (111 atoms): 45 to 504 s each on one shared H100.", "turning groups about their bonds, with no energies: 2 s on 4 vCPUs (Intel Xeon).", "r²SCAN+rVV10 search for saddles and their ends in VASP, with the learned potential PET-MAD choosing the steps (111 atoms): 29,765 s on 32 vCPUs (Intel Xeon).", "rev-vdW-DF2 single point in VASP, after a rough start in RPBE, 6 runs (108 to 111 atoms): 241 to 552 s each on 16 vCPUs (AMD EPYC, Intel Xeon).", "RPBE single point in VASP, after a rough start in RPBE, 6 runs (108 to 111 atoms): 286 to 458 s each on 16 vCPUs (AMD EPYC, Intel Xeon).", "HSE06-D3(BJ) single point in VASP, after a rough start in RPBE, 6 runs (108 to 111 atoms): 1,108 to 2,104 s each on 32 vCPUs (AMD EPYC, Intel Xeon).", "rev-vdW-DF2 single point of a molecule in VASP, after a rough start in RPBE, 2 runs (2 to 3 atoms): 26 to 31 s each on 8 vCPUs (AMD EPYC, Intel Xeon).", "RPBE single point of a molecule in VASP, after a rough start in RPBE, 2 runs (2 to 3 atoms): 17 to 26 s each on 8 vCPUs (AMD EPYC).", "HSE06-D3(BJ) single point of a molecule in VASP, after a rough start in RPBE, 2 runs (2 to 3 atoms): 20 to 25 s each on 8 vCPUs (AMD EPYC, Intel Xeon).", "r²SCAN+rVV10 force constants by finite differences in VASP, 5 runs (108 to 111 atoms): 3,535 to 18,480 s each on 32 vCPUs (AMD EPYC, Intel Xeon).", "r²SCAN+rVV10 force constants by finite differences in VASP, 2 runs (2 to 3 atoms): 223 to 363 s each on 8 vCPUs (AMD EPYC, Intel Xeon)."]}